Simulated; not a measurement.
{"formula": "PdCu4Al5", "space_group": "P4/mmm", "property": "Bader charges", "method": {"name": "r²SCAN, with Bader's analysis of the density", "program": "our DFT code", "known_error": "In our tests on over 100 crystals, our DFT code's and VASP's mean charges of an element differed by 0.01 e in the median, and by about 0.3 e at most, in perchlorates, where our DFT code's match a calculation with all the electrons."}, "notes": ["Sites are numbered by element in the order of the structure's list, and are given only where an element's atoms differ by 0.05 e or more.", "A Bader charge is not an oxidation state: in a salt it's usually smaller, and in an alloy it also counts how the atoms share the space.", "Our own script averages the atoms' charges, and gives any maximum of the density on a bond between two like atoms of a non-metal or metalloid to those atoms.", "Electrons between the atoms, as in an electride, count as an atom's unless the density has a maximum there."], "values": {"mean_charges_e": {"Pd": -1.97, "Cu": -1.39, "Al": 1.51}, "charges_of_unlike_sites_e": {"Cu1": -1.36, "Cu2": -1.42, "Al1": 1.42, "Al2": 1.63, "Al3": 1.42}, "mean_basin_volumes_Å3": {"Pd": 22.1, "Cu": 17.6, "Al": 7.9}}, "structure": {"cell": {"a": 3.047, "c": 14.226}, "sites": [["Pd", "1a", 0, 0, 0], ["Cu", "2g", 0, 0, 0.207], ["Cu", "2g", 0, 0, 0.4026], ["Al", "1d", 0.5, 0.5, 0.5], ["Al", "2h", 0.5, 0.5, 0.1051], ["Al", "2h", 0.5, 0.5, 0.3035]], "relaxed_in": "r²SCAN", "starting_structure": "a calculated one from the Alexandria database"}, "ground_state": {"method": "r²SCAN", "program": "our DFT code", "energy_above_hull_meV_per_atom": 44, "magnetic_order": "none"}, "run_times": {"this_property": ["Our DFT code, r²SCAN single point with Bader charges (10 atoms, 676 k-points): 34 s on 4 vCPUs (AMD EPYC)."]}}